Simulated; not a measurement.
{"formula": "NaNi2CoF8", "space_group": "Cmmm", "property": "magnetic ground state among collinear orders", "method": {"name": "r²SCAN+U (U = 2.4 eV on Ni and 2.3 eV on Co)", "program": "dft", "known_error": "On oxides and halides with a U in our tests, it told rightly whether a magnet has a net moment or is an antiferromagnet in 158 of 184, missed measured ordered moments by 0.3 μB on average, and gave an order to 10 of 11 that really have none. Its competing phases and elements may have used any of our builds. Put on one zero, their energies agreed within 0.13 meV per atom in nine of ten, but about one magnetic run in fifty ended in another state."}, "notes": ["The moments are spins alone, and a site's is that within a sphere whose radius is about 0.4 of its atom's shortest bond.", "A label such as F3 counts that element's sites, in the structure's order.", "In our tests on five chlorides and bromides, the gap in r²SCAN with a U was up to 1.5 eV too narrow. We have tested no fluoride, whose gap may be several eV too narrow."], "caution": "Some of these results are doubtful; see the notes after them.", "structure": {"cell": {"a": 6.668, "b": 6.731, "c": 6.22}, "sites": [["Na", "2a", 0, 0, 0], ["Ni", "4l", 0, 0.5, 0.2501], ["Co", "2d", 0, 0, 0.5], ["F", "4i", 0, 0.3181, 0], ["F", "4j", 0, 0.2972, 0.5], ["F", "8o", 0.2012, 0, 0.285]], "relaxed_in": "r²SCAN+U (U = 2.4 eV on Ni and 2.3 eV on Co)", "starting_structure": "a calculated one from the Alexandria database"}, "values": {"magnetic_order": "antiferromagnetic", "kind_of_order_is_decided_in_this_method": true, "net_moment_μB_per_formula_unit": 0.0, "site_moments_μB": {"Ni": [1.73, -1.73], "Co": [3.13, -3.13], "F3": [0.09, -0.09]}, "list_of_orders": [{"order": "the ground state's order (spins opposed in half of the Ni–Ni pairs at 3.12 Å, all of the Co–Ni pairs at 3.69 Å and all at 3.71 Å)", "energy_meV_per_magnetic_atom": -52}, {"order": "Co opposed to Ni (spins opposed in none of the Ni–Ni pairs at 3.12 Å, all of the Co–Ni pairs at 3.69 Å and all at 3.71 Å)", "energy_meV_per_magnetic_atom": -52}, {"order": "spins opposed in half of the Ni–Ni pairs at 3.12 Å, all of the Co–Ni pairs at 3.69 Å and none at 3.71 Å", "energy_meV_per_magnetic_atom": -42}, {"order": "parallel spins", "energy_meV_per_magnetic_atom": 0}]}, "ground_state": {"method": "r²SCAN+U", "program": "dft", "energy_above_hull_meV_per_atom": 33}, "notes_on_the_results": {"notes": ["By their coarse meshes of k-points, the list's energies can be several meV off.", "Spins are opposed in half of the Ni–Ni pairs at 3.11 Å and in all of the Co–Ni pairs at 3.68 Å. The spins form alternating (001) layers, 1.6 to 3.1 Å apart. The pairs that F bridges at over 140° are Co–F–Ni at 3.68 Å (141°), all opposed.", "This is the lowest state found from 15 collinear starts. The list's distances and energies, per Ni or Co atom, are from rougher runs with fewer k-points, on the structure relaxed from parallel spins. With the two compared states relaxed and with the full k-points, this state lies 54 meV per Ni or Co atom below parallel spins. The list leaves out further states, from −41 up.", "The electrons with a U may settle in several states, and this is the lowest that a search found in this cell."]}}